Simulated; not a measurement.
{"series": "on α-cristobalite SiO₂(101) with 4.9 single silanols per nm²: first HfL₄ binds at O–H and loses L as HL; and in this step glycol replaces the grafted group's L with OCH₂CH₂OH, releasing HL", "what_changes": "the ligand L", "about": "These values are gathered from the members' own records, and the series may have further members that aren't given here. A pair of members is compared in the methods that have both. The methods disagree on it if two put it in opposite orders, each by more than any stated margin, and it's otherwise too close to tell if one is within that margin. Signs are counted likewise. A percentage is null where the mean size is within the margin. Agreement between methods doesn't show that they're right.", "quantities": [{"quantity": "the barrier from the lowest earlier minimum on the surface to the saddle, in eV", "methods_and_checks": ["Plane-wave PAW DFT on slabs in the DFT code, with no zero-point terms. A learned potential proposed the structures, r²SCAN+rVV10 converged them, and any other method is a single point on those. This sort of step missed our check against measurements. Against 4 measured apparent activation energies, of silanes with silica's OH and of water with Al–CH₃, with zero-point terms added, r²SCAN+rVV10 was off by 0.27 eV on average (31% of their mean size), and too low in 2. On the same structures the error was 0.26 eV (30%) in HSE06-D3(BJ), 0.28 eV (33%) in rev-vdW-DF2, 0.48 eV (56%) in RPBE. Of 5 differences over 0.3 eV between those cases, r²SCAN+rVV10 had the right sign in 3, and was off by 0.45 eV (55%) on average. One reference was measured in supercritical CO₂, and one is our slope through two measured rates. No barrier of a metal precursor, or on a nitride, was checked. As a rough test of energies, one molecule's ligand exchanges in r²SCAN+rVV10 released this share of a whole cycle's measured heat, which includes the film's condensation: 72% for Al₂O₃. RPBE has no dispersion term, so can put a state that dispersion binds, as it does a large adsorbed molecule, far too high. The methods' agreement is therefore also counted without it."], "members": [{"member": "Cl", "note": "Its own record lists a doubt.", "r²SCAN+rVV10": 0.81, "HSE06-D3(BJ)": 0.82, "rev-vdW-DF2": 0.72, "RPBE": 0.68, "ωB97M-V": 0.98}, {"member": "NEtMe", "r²SCAN+rVV10": 0.18, "HSE06-D3(BJ)": 0.29, "rev-vdW-DF2": 0.22, "RPBE": 0.41, "ωB97M-V": 0.22}], "agreement": {"margin": 0.03, "all methods but RPBE": {"on_each_member's_sign": {"agree": 2, "disagree": 0}, "on_each_pair's_order": {"agree": 1, "disagree": 0}}, "all methods": {"on_each_member's_sign": {"agree": 2, "disagree": 0}, "on_each_pair's_order": {"agree": 1, "disagree": 0}}, "HSE06-D3(BJ) against r²SCAN+rVV10": {"on_each_member's_sign": {"agree": 2, "disagree": 0}, "on_each_pair's_order": {"agree": 1, "disagree": 0}, "mean_difference": 0.06, "mean_absolute_difference_as_percent_of_the_mean_size": 12.1, "mean_absolute_difference_in_changes_between_members_as_percent_of_their_mean_size": 15.9}, "rev-vdW-DF2 against r²SCAN+rVV10": {"on_each_member's_sign": {"agree": 2, "disagree": 0}, "on_each_pair's_order": {"agree": 1, "disagree": 0}, "mean_difference": -0.025, "mean_absolute_difference_as_percent_of_the_mean_size": 13.1, "mean_absolute_difference_in_changes_between_members_as_percent_of_their_mean_size": 20.6}, "ωB97M-V against r²SCAN+rVV10": {"on_each_member's_sign": {"agree": 2, "disagree": 0}, "on_each_pair's_order": {"agree": 1, "disagree": 0}, "mean_difference": 0.105, "mean_absolute_difference_as_percent_of_the_mean_size": 21.2, "mean_absolute_difference_in_changes_between_members_as_percent_of_their_mean_size": 20.6}, "RPBE against r²SCAN+rVV10": {"on_each_member's_sign": {"agree": 2, "disagree": 0}, "on_each_pair's_order": {"agree": 1, "disagree": 0}, "mean_difference": 0.05, "mean_absolute_difference_as_percent_of_the_mean_size": 36.4, "mean_absolute_difference_in_changes_between_members_as_percent_of_their_mean_size": 57.1}}}, {"quantity": "the largest rise on the whole way from the reactants to the products, any desorption included, in eV", "methods_and_checks": ["Plane-wave PAW DFT on slabs in the DFT code, with no zero-point terms. A learned potential proposed the structures, r²SCAN+rVV10 converged them, and any other method is a single point on those. This sort of step missed our check against measurements. Against 4 measured apparent activation energies, of silanes with silica's OH and of water with Al–CH₃, with zero-point terms added, r²SCAN+rVV10 was off by 0.27 eV on average (31% of their mean size), and too low in 2. On the same structures the error was 0.26 eV (30%) in HSE06-D3(BJ), 0.28 eV (33%) in rev-vdW-DF2, 0.48 eV (56%) in RPBE. Of 5 differences over 0.3 eV between those cases, r²SCAN+rVV10 had the right sign in 3, and was off by 0.45 eV (55%) on average. One reference was measured in supercritical CO₂, and one is our slope through two measured rates. No barrier of a metal precursor, or on a nitride, was checked. As a rough test of energies, one molecule's ligand exchanges in r²SCAN+rVV10 released this share of a whole cycle's measured heat, which includes the film's condensation: 72% for Al₂O₃. RPBE has no dispersion term, so can put a state that dispersion binds, as it does a large adsorbed molecule, far too high. The methods' agreement is therefore also counted without it."], "members": [{"member": "Cl", "note": "Its own record lists a doubt.", "r²SCAN+rVV10": 1.19, "HSE06-D3(BJ)": 1.17, "rev-vdW-DF2": 1.04, "RPBE": 0.68, "ωB97M-V": 1.24}, {"member": "NEtMe", "r²SCAN+rVV10": 0.93, "HSE06-D3(BJ)": 0.94, "rev-vdW-DF2": 0.91, "RPBE": 0.45, "ωB97M-V": 0.89}], "agreement": {"margin": 0.03, "all methods but RPBE": {"on_each_member's_sign": {"agree": 2, "disagree": 0}, "on_each_pair's_order": {"agree": 1, "disagree": 0}}, "all methods": {"on_each_member's_sign": {"agree": 2, "disagree": 0}, "on_each_pair's_order": {"agree": 1, "disagree": 0}}, "HSE06-D3(BJ) against r²SCAN+rVV10": {"on_each_member's_sign": {"agree": 2, "disagree": 0}, "on_each_pair's_order": {"agree": 1, "disagree": 0}, "mean_difference": -0.005, "mean_absolute_difference_as_percent_of_the_mean_size": 1.4, "mean_absolute_difference_in_changes_between_members_as_percent_of_their_mean_size": 11.5}, "rev-vdW-DF2 against r²SCAN+rVV10": {"on_each_member's_sign": {"agree": 2, "disagree": 0}, "on_each_pair's_order": {"agree": 1, "disagree": 0}, "mean_difference": -0.085, "mean_absolute_difference_as_percent_of_the_mean_size": 8.0, "mean_absolute_difference_in_changes_between_members_as_percent_of_their_mean_size": 50.0}, "ωB97M-V against r²SCAN+rVV10": {"on_each_member's_sign": {"agree": 2, "disagree": 0}, "on_each_pair's_order": {"agree": 1, "disagree": 0}, "mean_difference": 0.005, "mean_absolute_difference_as_percent_of_the_mean_size": 4.2, "mean_absolute_difference_in_changes_between_members_as_percent_of_their_mean_size": 34.6}, "RPBE against r²SCAN+rVV10": {"on_each_member's_sign": {"agree": 2, "disagree": 0}, "on_each_pair's_order": {"agree": 1, "disagree": 0}, "mean_difference": -0.495, "mean_absolute_difference_as_percent_of_the_mean_size": 46.7, "mean_absolute_difference_in_changes_between_members_as_percent_of_their_mean_size": 11.5}}}, {"quantity": "the saddle's energy from the gas, in eV", "methods_and_checks": ["Plane-wave PAW DFT on slabs in the DFT code, with no zero-point terms. A learned potential proposed the structures, r²SCAN+rVV10 converged them, and any other method is a single point on those. This sort of step missed our check against measurements. Against 4 measured apparent activation energies, of silanes with silica's OH and of water with Al–CH₃, with zero-point terms added, r²SCAN+rVV10 was off by 0.27 eV on average (31% of their mean size), and too low in 2. On the same structures the error was 0.26 eV (30%) in HSE06-D3(BJ), 0.28 eV (33%) in rev-vdW-DF2, 0.48 eV (56%) in RPBE. Of 5 differences over 0.3 eV between those cases, r²SCAN+rVV10 had the right sign in 3, and was off by 0.45 eV (55%) on average. One reference was measured in supercritical CO₂, and one is our slope through two measured rates. No barrier of a metal precursor, or on a nitride, was checked. As a rough test of energies, one molecule's ligand exchanges in r²SCAN+rVV10 released this share of a whole cycle's measured heat, which includes the film's condensation: 72% for Al₂O₃. RPBE has no dispersion term, so can put a state that dispersion binds, as it does a large adsorbed molecule, far too high. The methods' agreement is therefore also counted without it."], "members": [{"member": "Cl", "note": "Its own record lists a doubt.", "r²SCAN+rVV10": -0.79, "HSE06-D3(BJ)": -0.67, "rev-vdW-DF2": -0.73, "RPBE": 0.14, "ωB97M-V": -0.59}, {"member": "NEtMe", "r²SCAN+rVV10": -0.88, "HSE06-D3(BJ)": -0.69, "rev-vdW-DF2": -0.73, "RPBE": 0.45, "ωB97M-V": -0.81}], "agreement": {"margin": 0.03, "all methods but RPBE": {"on_each_member's_sign": {"agree": 2, "disagree": 0}, "on_each_pair's_order": {"agree": 0, "disagree": 0, "too_close_to_tell": 1}}, "all methods": {"on_each_member's_sign": {"agree": 0, "disagree": 2}, "on_each_pair's_order": {"agree": 0, "disagree": 1}}, "HSE06-D3(BJ) against r²SCAN+rVV10": {"on_each_member's_sign": {"agree": 2, "disagree": 0}, "on_each_pair's_order": {"agree": 0, "disagree": 0, "too_close_to_tell": 1}, "mean_difference": 0.155, "mean_absolute_difference_as_percent_of_the_mean_size": 18.6, "mean_absolute_difference_in_changes_between_members_as_percent_of_their_mean_size": 77.8}, "rev-vdW-DF2 against r²SCAN+rVV10": {"on_each_member's_sign": {"agree": 2, "disagree": 0}, "on_each_pair's_order": {"agree": 0, "disagree": 0, "too_close_to_tell": 1}, "mean_difference": 0.105, "mean_absolute_difference_as_percent_of_the_mean_size": 12.6, "mean_absolute_difference_in_changes_between_members_as_percent_of_their_mean_size": 100.0}, "ωB97M-V against r²SCAN+rVV10": {"on_each_member's_sign": {"agree": 2, "disagree": 0}, "on_each_pair's_order": {"agree": 1, "disagree": 0}, "mean_difference": 0.135, "mean_absolute_difference_as_percent_of_the_mean_size": 16.2, "mean_absolute_difference_in_changes_between_members_as_percent_of_their_mean_size": 144.4}, "RPBE against r²SCAN+rVV10": {"on_each_member's_sign": {"agree": 0, "disagree": 2}, "on_each_pair's_order": {"agree": 0, "disagree": 1}, "mean_difference": 1.13, "mean_absolute_difference_as_percent_of_the_mean_size": 135.3, "mean_absolute_difference_in_changes_between_members_as_percent_of_their_mean_size": 444.4}}}, {"quantity": "the adsorption energy, in eV", "methods_and_checks": ["Plane-wave PAW DFT on slabs in the DFT code, with no zero-point terms. A learned potential proposed the structures, r²SCAN+rVV10 converged them, and any other method is a single point on those. This sort of step missed our check against measurements. Against 4 measured apparent activation energies, of silanes with silica's OH and of water with Al–CH₃, with zero-point terms added, r²SCAN+rVV10 was off by 0.27 eV on average (31% of their mean size), and too low in 2. On the same structures the error was 0.26 eV (30%) in HSE06-D3(BJ), 0.28 eV (33%) in rev-vdW-DF2, 0.48 eV (56%) in RPBE. Of 5 differences over 0.3 eV between those cases, r²SCAN+rVV10 had the right sign in 3, and was off by 0.45 eV (55%) on average. One reference was measured in supercritical CO₂, and one is our slope through two measured rates. No barrier of a metal precursor, or on a nitride, was checked. As a rough test of energies, one molecule's ligand exchanges in r²SCAN+rVV10 released this share of a whole cycle's measured heat, which includes the film's condensation: 72% for Al₂O₃. RPBE has no dispersion term, so can put a state that dispersion binds, as it does a large adsorbed molecule, far too high. The methods' agreement is therefore also counted without it."], "members": [{"member": "Cl", "note": "Its own record lists a doubt.", "r²SCAN+rVV10": -1.6, "HSE06-D3(BJ)": -1.49, "rev-vdW-DF2": -1.44, "RPBE": -0.54, "ωB97M-V": -1.57}, {"member": "NEtMe", "r²SCAN+rVV10": -1.06, "HSE06-D3(BJ)": -0.99, "rev-vdW-DF2": -0.95, "RPBE": 0.04, "ωB97M-V": -1.03}], "agreement": {"margin": 0.03, "all methods but RPBE": {"on_each_member's_sign": {"agree": 2, "disagree": 0}, "on_each_pair's_order": {"agree": 1, "disagree": 0}}, "all methods": {"on_each_member's_sign": {"agree": 1, "disagree": 1}, "on_each_pair's_order": {"agree": 1, "disagree": 0}}, "HSE06-D3(BJ) against r²SCAN+rVV10": {"on_each_member's_sign": {"agree": 2, "disagree": 0}, "on_each_pair's_order": {"agree": 1, "disagree": 0}, "mean_difference": 0.09, "mean_absolute_difference_as_percent_of_the_mean_size": 6.8, "mean_absolute_difference_in_changes_between_members_as_percent_of_their_mean_size": 7.4}, "rev-vdW-DF2 against r²SCAN+rVV10": {"on_each_member's_sign": {"agree": 2, "disagree": 0}, "on_each_pair's_order": {"agree": 1, "disagree": 0}, "mean_difference": 0.135, "mean_absolute_difference_as_percent_of_the_mean_size": 10.2, "mean_absolute_difference_in_changes_between_members_as_percent_of_their_mean_size": 9.3}, "ωB97M-V against r²SCAN+rVV10": {"on_each_member's_sign": {"agree": 2, "disagree": 0}, "on_each_pair's_order": {"agree": 1, "disagree": 0}, "mean_difference": 0.03, "mean_absolute_difference_as_percent_of_the_mean_size": 2.3, "mean_absolute_difference_in_changes_between_members_as_percent_of_their_mean_size": 0.0}, "RPBE against r²SCAN+rVV10": {"on_each_member's_sign": {"agree": 1, "disagree": 1}, "on_each_pair's_order": {"agree": 1, "disagree": 0}, "mean_difference": 1.08, "mean_absolute_difference_as_percent_of_the_mean_size": 81.2, "mean_absolute_difference_in_changes_between_members_as_percent_of_their_mean_size": 7.4}}}, {"quantity": "the reaction energy, in eV", "methods_and_checks": ["Plane-wave PAW DFT on slabs in the DFT code, with no zero-point terms. A learned potential proposed the structures, r²SCAN+rVV10 converged them, and any other method is a single point on those. This sort of step missed our check against measurements. Against 4 measured apparent activation energies, of silanes with silica's OH and of water with Al–CH₃, with zero-point terms added, r²SCAN+rVV10 was off by 0.27 eV on average (31% of their mean size), and too low in 2. On the same structures the error was 0.26 eV (30%) in HSE06-D3(BJ), 0.28 eV (33%) in rev-vdW-DF2, 0.48 eV (56%) in RPBE. Of 5 differences over 0.3 eV between those cases, r²SCAN+rVV10 had the right sign in 3, and was off by 0.45 eV (55%) on average. One reference was measured in supercritical CO₂, and one is our slope through two measured rates. No barrier of a metal precursor, or on a nitride, was checked. As a rough test of energies, one molecule's ligand exchanges in r²SCAN+rVV10 released this share of a whole cycle's measured heat, which includes the film's condensation: 72% for Al₂O₃. RPBE has no dispersion term, so can put a state that dispersion binds, as it does a large adsorbed molecule, far too high. The methods' agreement is therefore also counted without it."], "members": [{"member": "Cl", "note": "Its own record lists a doubt.", "r²SCAN+rVV10": -0.69, "HSE06-D3(BJ)": -0.56, "rev-vdW-DF2": -0.63, "RPBE": -0.19, "ωB97M-V": -0.7}, {"member": "NEtMe", "r²SCAN+rVV10": -1.33, "HSE06-D3(BJ)": -1.27, "rev-vdW-DF2": -1.31, "RPBE": -1.4, "ωB97M-V": -1.26}], "agreement": {"margin": 0.03, "all methods but RPBE": {"on_each_member's_sign": {"agree": 2, "disagree": 0}, "on_each_pair's_order": {"agree": 1, "disagree": 0}}, "all methods": {"on_each_member's_sign": {"agree": 2, "disagree": 0}, "on_each_pair's_order": {"agree": 1, "disagree": 0}}, "HSE06-D3(BJ) against r²SCAN+rVV10": {"on_each_member's_sign": {"agree": 2, "disagree": 0}, "on_each_pair's_order": {"agree": 1, "disagree": 0}, "mean_difference": 0.095, "mean_absolute_difference_as_percent_of_the_mean_size": 9.4, "mean_absolute_difference_in_changes_between_members_as_percent_of_their_mean_size": 10.9}, "rev-vdW-DF2 against r²SCAN+rVV10": {"on_each_member's_sign": {"agree": 2, "disagree": 0}, "on_each_pair's_order": {"agree": 1, "disagree": 0}, "mean_difference": 0.04, "mean_absolute_difference_as_percent_of_the_mean_size": 4.0, "mean_absolute_difference_in_changes_between_members_as_percent_of_their_mean_size": 6.2}, "ωB97M-V against r²SCAN+rVV10": {"on_each_member's_sign": {"agree": 2, "disagree": 0}, "on_each_pair's_order": {"agree": 1, "disagree": 0}, "mean_difference": 0.03, "mean_absolute_difference_as_percent_of_the_mean_size": 4.0, "mean_absolute_difference_in_changes_between_members_as_percent_of_their_mean_size": 12.5}, "RPBE against r²SCAN+rVV10": {"on_each_member's_sign": {"agree": 2, "disagree": 0}, "on_each_pair's_order": {"agree": 1, "disagree": 0}, "mean_difference": 0.215, "mean_absolute_difference_as_percent_of_the_mean_size": 28.2, "mean_absolute_difference_in_changes_between_members_as_percent_of_their_mean_size": 89.1}}}]}